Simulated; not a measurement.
{"material": "amorphous SiO₂/largely crystalline HfO₂ with an oxide layer of 50% Ba and 50% Te", "family": "dipole layers between amorphous silica and largely crystalline hafnia", "design": {"dopant": "Te", "codopant": "Ba", "share": 50}, "added_cations_1e14_per_cm2": {"Ba": 3.63, "Te": 3.63}, "method": "Learned potentials made this structure. NEP89 quenched the two films, and PET-MAD relaxed them, and then, with every mass set to 25 u, melted the middle of the stack at 5000 K, held it at 3200 K for 4.5 ps, cooled it to 1400 K in 9 ps and then to 100 K, and relaxed it. r²SCAN at 500 eV (PAW, Γ point, dipole correction) then relaxed it for up to 12 steps, towards 0.12 eV/Å. Atoms tagged 0 stayed where the potentials put them, and those tagged 2 moved as one body. The undoped stacks' and crystalline oxides' values were calculated beforehand in the DFT code, with the same PAW files. A threshold shift is the vacuum step of a blank, which is the same stack with a layer of HfO₂, less this stack's.", "check_against_measurements": "This method missed its check: for six elements, differences between mean shifts were 0.32 V off, where 0.25 was allowed and predicting no change gives 0.44. That supports a large change's direction, and not its size. The other quantities are unchecked. No measured shift was compared for Ba. No measured shift was compared for Te.", "limits": "There is no silicon channel, gate metal or fixed charge, and the layer was put at the interface by hand. The potentials have no explicit long-range electrostatics. PET-MAD's energies favour large dipoles more than r²SCAN's do, so it probably exaggerates differences between layers. The slab's free faces can set its gap. The melt's height is fixed by an assumed volume for each oxide, which the added thickness mostly repeats.", "note": "This is one small glass. Its step scatters from glass to glass by 0.6 to 1.2 V, depending on the layer, so only the mean of many is a prediction. A state's shares are as the DFT code divides it among the atoms, and another division would give other shares.", "zero_of_the_shifts": "The blank only adds HfO₂ to HfO₂, which should shift nothing, yet its vacuum step lies 0.26 ± 0.05 V from that of the stack with no layer, for an unknown cause. So the zero of these shifts is unsure by about that much, and those from the blank were mostly more negative than the measured ones.", "threshold_shift_of_all_cells_V": {"mean": -1.042, "standard_error": 0.08, "cells": 127, "mean_from_the_stack_with_no_layer": -0.766}, "r2SCAN": {"vacuum_step_hafnia_less_silica_eV": -0.312, "slab_gap_eV": 4.06, "highest_filled_state_shares": {"O": 0.76, "Si": 0.0, "Hf": 0.01, "Te": 0.21, "Ba": 0.01}, "lowest_empty_state_shares": {"O": 0.51, "Si": 0.04, "Hf": 0.06, "Te": 0.36, "Ba": 0.03}, "threshold_shift_V": -1.529, "largest_force_left_eV_per_angstrom": 0.236, "dopants": {"Ba": {"effective_coordination_number": 5.02, "oxygen_bond_angstrom": 2.684, "share_of_its_oxygens_on_Si": 0.52, "share_of_its_oxygens_on_Hf": 0.38}, "Te": {"effective_coordination_number": 3.01, "oxygen_bond_angstrom": 1.89, "share_of_its_oxygens_on_Si": 0.0, "share_of_its_oxygens_on_Hf": 0.67}}, "Si_O_Si_bridges": 46, "oxygens_on_one_Si": 4, "O_O_bonds": 0}, "structure_from_the_learned_potentials": {"cell_angstrom": [10.5, 10.5, 30.0], "elements": "O Si O Si O O Si Si O Si O Si O O O O Si O O O O Si Si O O O Si O O O O O Si O O O O Si O O O O Si O O Si Si Si O O O Si O O Si O O O O O O Si Si O O O O O Si Si Si Si O Hf O O Hf O O O Hf Hf O O O Hf O Hf O Hf O O Hf O O O O Hf O O O O O Hf Hf O O Hf Hf O O Hf Hf O Hf O O Hf O O O O O O O O Hf O Hf O Hf O O O O O O Hf O O O Hf Hf Hf O Te O Ba O Te O O O Ba O Ba Ba Te O O O Te O O", "tags": "00111000011111000101011110011001010101110110101111110011011000000000001111222222211212111121222212111111212122222222212111122221112212121111211111111111111111111111", "positions_angstrom": [[10.264, 2.8, 5.424], [2.263, 7.018, 6.969], [6.037, 2.103, 12.376], [8.961, 0.98, 13.5], [4.008, 6.45, 10.877], [3.798, 2.827, 8.214], [10.419, 5.594, 7.464], [8.931, 3.667, 5.933], [3.517, 6.931, 5.966], [4.666, 6.305, 12.386], [6.336, 2.04, 8.945], [4.773, 2.318, 9.406], [7.199, 4.362, 11.754], [7.006, 0.178, 10.616], [2.628, 7.058, 8.549], [5.298, 7.05, 7.79], [6.586, 6.3, 8.382], [10.382, 0.24, 12.99], [7.691, 7.498, 8.447], [8.607, 6.622, 10.708], [1.378, 5.684, 6.786], [0.876, 0.895, 11.83], [6.393, 0.528, 12.087], [9.288, 2.792, 10.072], [0.085, 0.516, 10.487], [4.754, 1.205, 6.272], [3.985, 2.627, 6.609], [8.63, 0.344, 8.589], [2.339, 0.232, 11.923], [5.816, 10.239, 8.243], [1.142, 0.468, 6.055], [4.976, 10.224, 12.175], [9.658, 3.0, 8.494], [9.334, 2.835, 19.374], [2.437, 2.69, 6.061], [0.903, 7.623, 20.411], [10.167, 6.987, 8.241], [7.201, 5.891, 11.163], [4.87, 3.489, 10.49], [7.604, 0.103, 13.111], [7.506, 3.908, 5.147], [1.501, 7.241, 10.973], [7.012, 0.546, 9.04], [3.308, 9.922, 7.365], [0.838, 2.511, 11.85], [5.055, 7.336, 6.202], [10.078, 10.222, 9.213], [9.04, 7.417, 9.309], [6.37, 5.689, 9.815], [8.859, 2.34, 12.614], [9.531, 8.831, 9.87], [5.722, 3.597, 11.851], [1.452, 8.335, 6.461], [1.031, 9.946, 8.461], [2.86, 7.401, 10.165], [4.078, 1.019, 10.088], [5.306, 8.948, 5.979], [1.948, 1.582, 15.644], [9.964, 4.726, 12.106], [5.923, 6.235, 5.337], [10.247, 4.506, 8.647], [1.723, 9.815, 7.039], [6.281, 4.722, 5.908], [6.855, 5.044, 7.397], [4.933, 3.802, 5.98], [8.547, 2.899, 7.316], [9.44, 5.187, 6.243], [0.447, 2.175, 7.909], [0.943, 2.064, 6.34], [4.836, 10.209, 6.937], [3.714, 10.307, 11.116], [9.826, 3.239, 11.607], [4.832, 4.63, 12.732], [0.049, 2.376, 16.141], [0.651, 6.381, 24.79], [0.645, 8.823, 24.851], [9.4, 2.435, 24.429], [2.396, 6.43, 22.831], [4.146, 6.38, 24.788], [2.397, 1.183, 22.847], [2.396, 7.676, 24.42], [0.38, 9.283, 19.22], [0.682, 0.223, 17.541], [9.397, 9.155, 23.038], [9.066, 1.194, 15.065], [5.899, 2.435, 24.429], [4.119, 2.432, 20.537], [5.867, 1.541, 20.72], [0.212, 7.953, 17.646], [2.403, 6.256, 20.717], [5.894, 6.434, 22.83], [8.622, 3.132, 16.873], [0.65, 5.018, 23.313], [2.397, 3.901, 23.032], [7.648, 8.823, 24.853], [0.648, 3.58, 24.848], [7.677, 0.138, 21.165], [9.397, 7.679, 24.421], [0.087, 3.705, 14.824], [6.262, 8.199, 20.068], [3.915, 7.51, 20.38], [9.036, 8.251, 19.882], [6.48, 2.638, 18.626], [9.597, 6.577, 20.733], [4.147, 10.27, 23.329], [0.552, 10.487, 21.098], [9.4, 6.431, 22.834], [0.547, 4.004, 19.283], [7.649, 10.271, 23.331], [5.899, 3.906, 23.034], [7.649, 1.138, 24.806], [2.398, 2.433, 24.429], [0.647, 10.27, 23.33], [9.401, 3.901, 23.03], [7.651, 5.017, 23.311], [0.651, 1.136, 24.806], [4.146, 8.821, 24.849], [9.467, 1.393, 20.735], [4.149, 1.135, 24.805], [9.417, 5.344, 19.174], [4.148, 5.19, 21.257], [1.009, 3.394, 17.527], [7.461, 2.777, 21.03], [5.899, 9.159, 23.042], [7.651, 3.58, 24.844], [5.898, 1.187, 22.847], [5.897, 7.677, 24.42], [0.992, 2.441, 20.527], [7.589, 9.537, 19.342], [3.063, 1.518, 18.359], [4.147, 5.017, 23.312], [2.396, 9.156, 23.038], [7.681, 5.536, 21.143], [9.398, 1.182, 22.848], [2.426, 9.777, 19.361], [7.646, 6.383, 24.784], [4.209, 10.44, 21.209], [2.548, 1.164, 20.511], [0.607, 5.175, 21.223], [5.844, 0.161, 19.2], [4.147, 3.578, 24.845], [7.728, 4.096, 19.515], [4.405, 9.199, 19.507], [5.717, 6.36, 20.68], [6.062, 3.162, 15.919], [2.486, 0.341, 16.958], [0.467, 7.108, 14.781], [4.115, 3.874, 17.899], [6.312, 6.746, 12.221], [7.095, 1.951, 16.863], [3.779, 6.87, 13.53], [9.289, 0.167, 19.13], [4.596, 8.468, 17.613], [8.215, 4.592, 14.616], [7.364, 9.167, 17.349], [10.332, 7.994, 12.429], [1.792, 5.039, 13.523], [9.796, 8.005, 15.976], [6.088, 5.271, 19.087], [3.47, 8.942, 10.32], [5.319, 0.157, 15.983], [5.829, 8.902, 16.23], [8.507, 6.681, 16.05], [2.242, 5.159, 19.123]]}, "structure_after_r2SCAN": {"cell_angstrom": [10.5, 10.5, 30.0], "elements": "O Si O Si O O Si Si O Si O Si O O O O Si O O O O Si Si O O O Si O O O O O Si O O O O Si O O O O Si O O Si Si Si O O O Si O O Si O O O O O O Si Si O O O O O Si Si Si Si O Hf O O Hf O O O Hf Hf O O O Hf O Hf O Hf O O Hf O O O O Hf O O O O O Hf Hf O O Hf Hf O O Hf Hf O Hf O O Hf O O O O O O O O Hf O Hf O Hf O O O O O O Hf O O O Hf Hf Hf O Te O Ba O Te O O O Ba O Ba Ba Te O O O Te O O", "tags": "00111000011111000101011110011001010101110110101111110011011000000000001111222222211212111121222212111111212122222222212111122221112212121111211111111111111111111111", "positions_angstrom": [[10.264, 2.8, 5.424], [2.263, 7.018, 6.969], [6.034, 2.071, 12.389], [8.97, 0.872, 13.423], [3.949, 6.411, 10.902], [3.798, 2.827, 8.214], [10.419, 5.594, 7.464], [8.931, 3.667, 5.933], [3.517, 6.931, 5.966], [4.644, 6.263, 12.395], [6.338, 2.043, 8.913], [4.778, 2.302, 9.397], [7.196, 4.33, 11.749], [7.005, 0.194, 10.595], [2.628, 7.058, 8.549], [5.298, 7.05, 7.79], [6.586, 6.3, 8.382], [10.369, 0.128, 12.903], [7.691, 7.498, 8.447], [8.598, 6.587, 10.704], [1.378, 5.684, 6.786], [0.877, 0.837, 11.79], [6.384, 0.496, 12.07], [9.29, 2.794, 10.071], [0.083, 0.546, 10.434], [4.754, 1.205, 6.272], [3.985, 2.627, 6.609], [8.63, 0.33, 8.57], [2.348, 0.199, 11.878], [5.816, 10.239, 8.243], [1.142, 0.468, 6.055], [4.974, 10.191, 12.148], [9.658, 3.0, 8.494], [9.61, 1.827, 19.446], [2.437, 2.69, 6.061], [1.163, 6.603, 20.461], [10.167, 6.987, 8.241], [7.187, 5.863, 11.168], [4.879, 3.458, 10.493], [7.594, 0.029, 13.068], [7.506, 3.908, 5.147], [1.455, 7.287, 10.944], [7.017, 0.551, 9.021], [3.308, 9.922, 7.365], [0.841, 2.454, 11.866], [5.055, 7.336, 6.202], [10.071, 10.195, 9.208], [9.04, 7.406, 9.322], [6.368, 5.677, 9.808], [8.865, 2.266, 12.59], [9.524, 8.82, 9.891], [5.726, 3.565, 11.852], [1.452, 8.335, 6.461], [1.031, 9.946, 8.461], [2.835, 7.39, 10.172], [4.092, 0.993, 10.061], [5.306, 8.948, 5.979], [1.703, 0.847, 15.793], [9.979, 4.672, 12.149], [5.923, 6.235, 5.337], [10.247, 4.506, 8.647], [1.723, 9.815, 7.039], [6.281, 4.722, 5.908], [6.855, 5.044, 7.397], [4.933, 3.802, 5.98], [8.547, 2.899, 7.316], [9.44, 5.187, 6.243], [0.447, 2.175, 7.909], [0.943, 2.064, 6.34], [4.836, 10.209, 6.937], [3.723, 10.278, 11.083], [9.844, 3.198, 11.615], [4.829, 4.584, 12.741], [0.095, 2.112, 16.174], [0.902, 5.414, 24.956], [0.897, 7.856, 25.018], [9.651, 1.468, 24.595], [2.647, 5.463, 22.997], [4.397, 5.413, 24.954], [2.648, 0.215, 23.013], [2.648, 6.709, 24.586], [0.617, 8.299, 19.388], [0.905, -0.956, 17.664], [9.648, 8.188, 23.204], [9.091, 1.058, 14.989], [6.15, 1.468, 24.595], [4.355, 1.431, 20.66], [6.106, 0.561, 20.911], [0.099, 7.03, 17.756], [2.677, 5.276, 20.883], [6.145, 5.467, 22.997], [8.717, 2.652, 17.105], [0.901, 4.05, 23.479], [2.648, 2.933, 23.198], [7.899, 7.856, 25.019], [0.899, 2.612, 25.014], [7.905, -0.836, 21.342], [9.648, 6.711, 24.588], [0.169, 3.499, 14.925], [6.471, 7.255, 20.258], [4.16, 6.426, 20.231], [9.263, 7.306, 20.156], [6.695, 1.708, 18.665], [9.833, 5.597, 20.903], [4.399, 9.302, 23.495], [0.779, 9.496, 21.264], [9.651, 5.463, 23.0], [0.798, 3.032, 19.497], [7.9, 9.304, 23.498], [6.15, 2.938, 23.2], [7.9, 0.17, 24.972], [2.649, 1.465, 24.596], [0.899, 9.302, 23.496], [9.652, 2.934, 23.196], [7.902, 4.05, 23.477], [0.902, 0.168, 24.972], [4.397, 7.854, 25.016], [9.696, 0.433, 20.883], [4.4, 0.168, 24.971], [9.695, 4.374, 19.342], [4.431, 4.248, 21.434], [1.162, 2.835, 17.599], [7.723, 1.784, 21.086], [6.15, 8.192, 23.208], [7.902, 2.612, 25.01], [6.149, 0.219, 23.013], [6.148, 6.71, 24.586], [1.175, 1.459, 20.766], [7.824, 8.577, 19.548], [2.921, 0.77, 18.516], [4.398, 4.049, 23.479], [2.648, 8.188, 23.205], [7.936, 4.537, 21.279], [9.65, 0.214, 23.014], [2.675, 8.881, 19.555], [7.897, 5.415, 24.95], [4.447, 9.452, 21.384], [2.751, 0.199, 20.71], [0.853, 4.208, 21.388], [6.084, -0.784, 19.391], [4.398, 2.611, 25.012], [8.007, 3.123, 19.56], [4.621, 8.256, 19.666], [5.989, 5.381, 20.812], [6.256, 2.426, 15.99], [2.528, -0.33, 17.016], [0.682, 7.0, 14.847], [4.369, 2.938, 18.08], [6.273, 6.72, 12.197], [7.341, 1.233, 16.889], [3.798, 6.818, 13.574], [9.528, -0.811, 19.302], [4.751, 7.834, 17.667], [8.13, 4.148, 14.753], [7.542, 8.325, 17.52], [10.299, 7.818, 12.545], [1.8, 4.947, 13.645], [9.924, 7.641, 16.099], [6.372, 4.337, 19.194], [3.497, 8.91, 10.289], [5.658, -0.399, 16.276], [6.033, 8.299, 16.37], [8.593, 6.432, 15.588], [2.553, 4.061, 19.398]]}, "run_times": ["melt and quench of 2 cells with the learned potential PET-MAD, 64 runs (164 atoms): 2,436 to 5,922 s each on 4 vCPUs (AMD EPYC, Intel Xeon).", "r²SCAN relaxation, 127 runs (164 atoms): 134 to 1,048 s each on 16 vCPUs (AMD EPYC, Intel Xeon).", "HSE06 single point, 4 runs (164 atoms): 400 to 877 s each on 16 vCPUs (AMD EPYC, Intel Xeon)."]}